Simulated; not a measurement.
{"formula": "Cu4SiP8", "space_group": "I4_1/a", "property": "orbital make-up of the electronic states", "method": {"name": "r²SCAN, with Löwdin's projections of the states", "program": "our DFT code", "known_error": "In our tests on 61 crystals, our DFT code and VASP agreed within 0.05 eV on a centre and 1 point on a share nine times in ten, but another choice of orbitals often changes a share by 10 to 60% of itself, and typically moves a centre by 0.1 eV, or by 0.3 for an early metal's d and 0.7 for a metal's p."}, "notes": ["Our DFT code projects the states on free atoms' orbitals, made orthogonal by Löwdin's method, and our own script averages over energy, so counts and shares are approximate.", "A shell's centre is the mean energy of the middle 80% of its filled states, over all its element's atoms, and its marks are the means around their 10% and 90% points. Its count includes its share of the bonds, so a formally empty shell has one too.", "Energies are from the valence-band top, and states are counted down to −12 eV, or −17 for Si 3p and P 3p. A shell may have gaps between its marks, so its centre is a mean and needn't be a level. Weight in a distant band can pull a mark far out, and the centre too.", "The shares of the highest filled and the lowest empty state are means over any states that are degenerate with them. Those within 0.3 eV can differ, since a flatter band nearby can outweigh that state.", "The rest of the states lies in shells that aren't named, such as most elements' outer s, or in no orbital, as between the atoms. Most metals' empty p shells aren't projected on, so their neighbours' counts and shares take in part of that weight.", "The remaining notes are on the crystal's structure and ground state.", "The gap in r²SCAN is typically 20 to 30% too narrow, by our tests."], "structure": {"origin_choice": 2, "cell": {"a": 12.182, "c": 5.7}, "sites": [["Cu", "16f", 0.0121, 0.0481, 0.6893], ["Si", "4a", 0, 0.25, 0.125], ["P", "16f", 0.0886, 0.1356, 0.3715], ["P", "16f", 0.1536, 0.4776, 0.1041]], "relaxed_in": "r²SCAN", "starting_structure": "a calculated one from the Materials Project"}, "values": {"filled_shells": {"Cu 3d": {"electrons_per_atom": 9.7, "centre_eV": -2.67, "lower_mark_eV": -4.1, "upper_mark_eV": -1.4}, "Si 3p": {"electrons_per_atom": 2.5, "centre_eV": -5.59, "lower_mark_eV": null, "upper_mark_eV": -1.7}, "P 3p": {"electrons_per_atom": 3.6, "centre_eV": -4.45, "lower_mark_eV": -9.3, "upper_mark_eV": -1.0}}, "shares_within_0.3_eV_of_the_valence_band_top_percent": {"P 3p": 57, "Cu 3d": 30, "Si 3p": 1, "the rest": 12}, "shares_within_0.3_eV_of_the_conduction_band_bottom_percent": {"P 3p": 52, "Cu 3d": 6, "Si 3p": 4, "the rest": 38}, "shares_of_the_highest_filled_state_percent": {"P 3p": 60, "Cu 3d": 27, "Si 3p": 1, "the rest": 12}, "shares_of_the_lowest_empty_state_percent": {"P 3p": 56, "Cu 3d": 6, "the rest": 38}}, "ground_state": {"method": "r²SCAN", "program": "our DFT code", "energy_above_hull_meV_per_atom": 8, "magnetic_order": "none"}, "notes_on_the_results": {"notes": ["Part of Si 3p lies far down, among the s bands, which pull its lower mark down to −12.0 eV, so that isn't given as a value."]}, "run_times": {"this_property": ["Our DFT code, r²SCAN single point with density of states (26 atoms, 5×5×5 k-mesh, 11×11×11 k-mesh for the density of states): 63 s on 16 vCPUs (AMD EPYC)."]}}